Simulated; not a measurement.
{"formula": "AcIrBeN", "space_group": "P4/nmm", "property": "electric field gradients and quadrupole couplings", "method": {"name": "r²SCAN", "program": "dft", "known_error": "These runs use's own PAW data, which differ from the ground state's."}, "notes": ["The gradients are for atoms at rest. Vzz is the tensor's principal value of largest size. A coupling is the size of eQVzz/h, for the isotope's tabulated quadrupole moment Q (Stone, IAEA, INDC(NDS)-0833, 2021).", "Spin–orbit coupling is left out, which can move the gradients at and beside Ir. In our tests it moved some heavy elements' by next to nothing, and Bi's in Bi₂Se₃ by over half.", "We haven't compared a gradient at Ac with measurement, so the known error doesn't cover it."], "caution": "Some of these results are doubtful; see the notes after them.", "structure": {"origin_choice": 2, "cell": {"a": 3.903, "c": 8.361}, "sites": [["Ac", "2c", 0.25, 0.25, 0.3312], ["Ir", "2a", 0.75, 0.25, 0], ["Be", "2c", 0.25, 0.25, 0.8396], ["N", "2c", 0.25, 0.25, 0.6444]], "relaxed_in": "r²SCAN", "starting_structure": "a calculated one from the Alexandria database"}, "values": {"sites": {"Ac": {"Vzz_1e21_V_per_m2": 1.54, "asymmetry": 0.0}, "Ir": {"Vzz_1e21_V_per_m2": 20.3, "asymmetry": 0.0, "Vzz_axis": "along c", "isotope": "191Ir", "quadrupole_coupling_size_MHz": 400, "highest_NQR_line_MHz": 200}, "Be": {"Vzz_1e21_V_per_m2": -0.78, "asymmetry": 0.0, "isotope": "9Be", "quadrupole_coupling_size_MHz": 0.999, "highest_NQR_line_MHz": 0.499}, "N": {"Vzz_1e21_V_per_m2": -0.81, "asymmetry": 0.0, "isotope": "14N", "quadrupole_coupling_size_MHz": 0.402, "highest_NQR_line_MHz": 0.302}}}, "ground_state": {"method": "r²SCAN", "program": "dft", "energy_above_hull_meV_per_atom": 0, "magnetic_order": "none"}, "notes_on_the_results": {"notes": ["By Löwdin's projections in the DFT code, Ir's d orbitals hold 7.98 electrons, and dxy + dx²−y² − (dxz + dyz)/2 − dz² is −0.30, with z along the axis of Vzz. These counts move charge from anions to cations, so they compare only between sites with like neighbours, and to about 0.03 electron. A positive imbalance makes Vzz more positive, but uneven p orbitals, which aren't counted, often outweigh it.", "The gradient at Ir is less sure than the known error says.", "At Ac, Be and N, a coarser mesh of k-points may change the gradient by up to a quarter, or by 0.04 × 10²¹ V/m² where it is small.", "The remaining notes are on the crystal's structure and ground state.", "Spin–orbit coupling takes the ground state's density of states at the Fermi level from 0.27 to 0.33 per eV per atom."]}, "run_times": {"this_property": ["r²SCAN single point with electric field gradients (8 atoms, 3,072 k-points): 38 s on 4 vCPUs (Intel Xeon).", "r²SCAN single point with electric field gradients on a coarser k-mesh as a check (8 atoms, 1,440 k-points): 19 s on 4 vCPUs (Intel Xeon).", "r²SCAN single point (8 atoms, 648 k-points): 24 s on 4 vCPUs (Intel Xeon).", "Together these used 5.4 vCPU-minutes."]}}